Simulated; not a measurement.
{"formula": "Mg9Cu2Al3Si7", "space_group": "P-6", "property": "relaxed structure and formation energy", "method": {"name": "r²SCAN", "program": "dft", "known_error": "On alloys and other crystals with few anions or none in our tests, it missed measured formation enthalpies by 0.05 eV per atom and volumes by 1.5% on average. Its competing phases and elements may have used any of our builds. Put on one zero, their energies agreed within 0.13 meV per atom in nine of ten, but about one magnetic run in fifty ended in another state."}, "notes": ["A learned potential took the relaxation's first steps, and DFT finished it. No distortion of lower symmetry was looked for, except any that an order of spins or orbitals brings, so the crystal may be unstable against one.", "The hull is built from a list of measured and predicted phases of these elements, in the same method. Most of those were relaxed by a learned potential and then loosely by DFT, which in a few left the potential's cell as it was.", "In our tests the cohesive energies of 22 transition metals missed by 0.4 eV per atom on average, and a compound carries its elements' errors in proportion.", "The states at the Fermi level are averaged over about 0.1 eV.", "A label such as Mg1 counts that element's sites, in the structure's order.", "The formation energy is relative to hcp Mg, fcc Cu, fcc Al and diamond Si.", "Our list of phases has no other structure of this formula, so none was compared."], "values": {"formation_energy_eV_per_atom": -0.163, "energy_above_hull_meV_per_atom": 21, "cohesive_energy_eV_per_atom": 3.34, "band_gap_eV": 0.0, "states_at_fermi_level_per_eV_per_atom": 0.15, "unenhanced_sommerfeld_coefficient_mJ_per_K2_per_mol_of_atoms": 0.36, "density_g_per_cm3": 2.78, "volume_Å3_per_atom": 17.73, "magnetic_order": "none", "dimensions_of_bonding": 3, "is_polar": false, "nearest_neighbours_Å": {"Cu–Si": 2.34, "Al–Si": 2.52, "Mg–Si": 2.66}, "neighbours": {"Mg1": "5 Si (1 at 2.66 and 4 at 2.91 Å), 2 Cu at 2.68 Å, 4 Mg (2 at 3.09 and 2 at 3.44 Å) and 2 Al at 3.19 Å", "Mg2": "5 Si (1 at 2.75, 2 at 2.79 and 2 at 2.89 Å), 4 Al (2 at 3.09 and 2 at 3.11 Å) and 2 Mg at 3.38 Å", "Mg3": "5 Si (1 at 2.70, 2 at 2.91 and 2 at 2.97 Å), 2 Cu at 2.74 Å, 6 Mg (2 at 3.25, 2 at 3.38 and 2 at 3.44 Å) and 1 Al at 3.31 Å", "Cu1 and Cu2": "3 Si at 2.34 to 2.36 Å and 6 Mg at 2.68 to 2.74 Å", "Al": "4 Si (1 at 2.52, 2 at 2.55 and 1 at 2.58 Å) and 7 Mg at 3.09 to 3.31 Å", "Si1": "3 Al at 2.58 Å and 6 Mg at 2.89 Å", "Si2": "1 Cu at 2.36 Å, 2 Al at 2.55 Å and 6 Mg at 2.66 to 2.97 Å", "Si3": "1 Cu at 2.34 Å, 1 Al at 2.52 Å and 7 Mg (1 at 2.70, 2 at 2.79 and 4 at 2.91 Å)"}, "shortest_distances_of_other_pairs_Å": {"Si–Si": 3.81, "Cu–Cu": 4.0, "Al–Al": 4.0}, "lowest_mixture_of_other_formulas": [{"formula": "Mg2Si", "space_group": "Fm-3m", "share_of_atoms": 0.622, "formation_energy_eV_per_atom": -0.204, "structure_is_from": "the Materials Project"}, {"formula": "CuAl2", "space_group": "Fm-3m", "share_of_atoms": 0.163, "formation_energy_eV_per_atom": -0.211, "structure_is_from": "the Materials Project"}, {"formula": "Si", "share_of_atoms": 0.126}, {"formula": "Mg2Cu6Al5", "space_group": "Pm-3", "share_of_atoms": 0.088, "formation_energy_eV_per_atom": -0.255, "structure_is_from": "the Materials Project"}], "energy_above_that_mixture_meV_per_atom": 21}, "structure": {"cell": {"a": 10.369, "c": 3.998}, "sites": [["Mg", "3j", 0.1887, 0.4765, 0], ["Mg", "3j", 0.4676, 0.3385, 0], ["Mg", "3k", 0.0308, 0.8362, 0.5], ["Cu", "1a", 0, 0, 0], ["Cu", "1d", "1/3", "2/3", 0.5], ["Al", "3k", 0.4159, 0.0874, 0.5], ["Si", "1f", "2/3", "1/3", 0.5], ["Si", "3j", 0.2468, 0.0446, 0], ["Si", "3k", 0.0838, 0.6065, 0.5]], "relaxed_in": "r²SCAN", "before_relaxation": {"source": "a calculated one from the Open Quantum Materials Database", "space_group": "P-6", "cell": {"a": 10.41, "c": 3.997}, "sites": [["Mg", "3j", 0.1878, 0.4746, 0], ["Mg", "3j", 0.468, 0.3382, 0], ["Mg", "3k", 0.032, 0.8368, 0.5], ["Cu", "1a", 0, 0, 0], ["Cu", "1d", "1/3", "2/3", 0.5], ["Al", "3k", 0.4156, 0.088, 0.5], ["Si", "1f", "2/3", "1/3", 0.5], ["Si", "3j", 0.2473, 0.0453, 0], ["Si", "3k", 0.0824, 0.6062, 0.5]]}}, "notes_on_the_results": {"notes": ["The relaxed crystal is itself among the listed phases, one from OQMD.", "No moments survive from a start with parallel spins."]}, "run_times": {"relaxation_and_ground_state": ["The learned potential PET-MAD, first guess at the structure, which DFT may not use (21 atoms): 11 s on 4 vCPUs (Intel Xeon).", "r²SCAN single point, 2 runs (21 atoms): 17 s (144 k-points, light settings) and 35 s (54 k-points, spin-polarised) on 4 vCPUs (AMD EPYC).", "r²SCAN single point, 2 runs (21 atoms): 13 s (325 k-points) and 13 s (144 k-points, spin-polarised, light settings) on 16 vCPUs (AMD EPYC).", "r²SCAN relaxation (21 atoms, 144 k-points, 6 steps): 21 s on 16 vCPUs (AMD EPYC).", "r²SCAN single point with band energies (21 atoms, 160 k-points, bands at 113 k-points): 28 s on 16 vCPUs (AMD EPYC).", "Together these used 24 vCPU-minutes."]}}